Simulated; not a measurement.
{"subject": "A step of wet etching: the Si–Si bond of Si(OH)₃–SiH₃, attacked in water by H₂O₂ with HCl, as an oxidant, with 3 further water molecules", "context": "The cluster is a free molecule that stands for one site of silicon, with no lattice to hold it. The etchant is met in the SC-2 clean. Clusters and etchants are crossed systematically, so this needn't be a workable etch, and one step's rate isn't a film's etch rate.", "cluster_smiles": "O[Si:1](O)(O)[SiH3:2]", "etchant_smiles": "[OH:3][OH:4].Cl", "numbered_atoms": "1 is the centre, 2 leaves it, and 3 or an atom like it attacks, and parts from 4. Protons on N, O, S and halogens are free to move, so the names are of the starting forms.", "total_charge": 0, "method": {"search": "A learned potential (OrbMol-v2), with a correction for the solvent that we fitted to DFT, searched at random for the complexes, intermediates and saddles, with protons passing directly or by way of the other molecules. It kept only paths on which the named etchant breaks the named bond, though a water may bind the centre too, and which leave the cluster's other bonds whole. So an attack by another of the molecules, on another bond or on a capping group may be faster. Most of that search ran on a quicker network that we taught to copy the potential, which then refined the lowest. All structures are closed shells, so no path by way of radicals, or of the solid's own electrons and holes, was searched.", "structures_and_vibrations": "B3LYP-D4 in PySCF, in a C-PCM continuum of water with SMD's radii (but at least 2 Å for metals), then converged the lowest candidates, followed each saddle downhill to both its ends by relaxations in short steps, and gave the vibrations, by differences of its forces. Its basis is def2-SVP on H to F, and def2-TZVP on heavier atoms without the main groups' f functions, with diffuse functions on N, chalcogens and halogens. Every structure, vibration and energy here is from DFT or beyond. ", "energies": "Final energies are single points by PySCF, in the def2-TZVPD basis with density fitting, in SMD's continuum of water at 25 °C, with SMD18's radii for Br and I and at least 2 Å for each metal. Elements past Kr have def2's scalar-relativistic core potentials, and there is no other relativity, no spin–orbit coupling and no counterpoise correction. The second continuum is C-PCM, with 1.2 times the van der Waals radii (1.32 Å for H, and at least 2.4 Å for metals) and no surface tensions. The values in a vacuum are on the same structures. There most ions with two or more negative charges don't bind their last electrons, which only the basis holds in. CCSD(T) is a composite estimate of its basis limit in a vacuum, with ωB97M-V's solvation energy added: Hartree–Fock in quadruple zeta, MP2's correlation extrapolated from triple and quadruple zeta (both by PySCF), and Psi4's DLPNO-CCSD(T) less its local MP2 in triple zeta, with its normal cut-offs, but for a tight one on pairs and looser ones on triples. The bases are jun-cc-pV(n+d)Z for H, B to F and Al to Cl, cc-pwCVnZ for the d block, and aug-cc-pwCVnZ less its highest diffuse shell for the heavier p block, with core potentials from Cu on. The d block's outer cores and the heavier p block's d shells are correlated, and other cores are frozen. On 14 small reactions of ours, the local approximation was 0.014 eV (0.6% of their mean size) from canonical CCSD(T) on average, and at most 0.04 eV (3%), and bound every complex a little too weakly.", "charges_and_bond_orders": "Charges, Wiberg's bond orders (both in intrinsic atomic orbitals) and frontier levels are ωB97M-V's in SMD. Atoms are numbered by their lines in that point's own structure, and angles are in degrees.", "free_energies": "A free energy adds to each method's energy the zero-point and thermal terms of a rigid rotor and harmonic oscillator, with Grimme's free-rotor entropy for soft modes, at 1 mol/L. Each state is the lowest arrangement that was found for it, with no symmetry number or entropy of conformers, so values are for one bond. Changes of conformer and of hydrogen bonds, the moves of protons away from an intermediate's centre or within the reactants' and products' complexes, and a metal's uptake of water are all taken to be fast.", "barriers_and_rates": "The barrier is the largest rise in free energy along the path, from the separate reactants, their complex, or any intermediate that is reached before that rise's top. B3LYP-D4, with estimated thermal terms, judges which minima off the path are so reached. But where such a minimum seemed deep enough to raise the barrier, and its way in lay within about 30 kJ/mol of that top, ωB97M-V at 25 °C settles it for all methods. Every method's barrier is along the path that is lowest by ωB97M-V, which needn't be its own lowest. Rates are Eyring's, with no tunnelling or recrossing. The continuum is that of pure water at 25 °C at every temperature, which is a rough stand-in for a hot or concentrated bath, and its own entropy is counted in the energy. Bringing molecules together costs a gas's entropy here, so a barrier from the separate reactants probably grows too fast with temperature, by roughly 15 kJ/mol in 100 K, and these rates give no reliable activation energy."}, "known_errors": "These calculations missed their check against measurements, in every method. On 31 measured rates of molecules in water, ωB97M-V's barriers are 13 kJ/mol (17%) off on average, which is over a hundredfold in rate. It orders 49 of 53 clearly different pairs of molecules' rates rightly, but its differences are about as far off as the measured ones are large. Against 19 etch rates of Si, Ge and their compounds, each taken as one site's barrier, it's 27 kJ/mol (30%) off, and orders only 16 of 21 clear pairs rightly, so it doesn't predict selectivities. Its 22 activation energies are 30 kJ/mol (51%) too low on average. No molecule tested an oxidation, fluoride's attack on Si, or any bond of Si or Ge but Si–O, and nothing tested HfO₂, ZrO₂, a low-k film or any III–V compound but AlN. For Si–Si and Si–H bonds, ωB97M-V's barriers are 4 kJ/mol (5%) off on average against five etch rates of silicon, in baths with no oxidant. In our oxidations by peroxides, ωB97M-V is on average 14 kJ/mol (about 12% of the barrier) above CCSD(T) at 100 highest saddles whose O–O is over 1.7 Å, by up to 49, but on average level with it at 292 shorter ones. So a barrier with a long O–O is probably too high, and its choice between two mechanisms with unlike O–O lengths is unreliable. The products' complex is the lowest oxidised form that was found, which may lie further steps beyond the last saddle. In our own tests, three new searches in place of the one, with an earlier and less thorough way of following them up, moved 102 barriers by 4 kJ/mol (6%) on average, 13 of them by over 10, and by at most 26. Converging and vibrating the structures again in a triple-zeta basis on every atom moved 21 smaller cases' barriers by 1.2 kJ/mol (1.4%) on average, and by at most 4. The forces leave out the grid's response. Adding it, on a finer grid, moved 34 structures' free energies by 0.3 kJ/mol on average (0.4% of a typical barrier), and by at most 3.", "separate_reactants": {"about": "The zero of every level is the cluster alone at 1 mol/L, and the etchant together with its waters at 1 mol/L, each in the continuum. That leaves out the coming together of Cl⁻, H₃O⁺ and H₂O₂ from a dilute bath, whose free energy is +42 kJ/mol by ωB97M-V at 1 mol/L, from three waters round each.", "cluster": {"centre": "Si2", "centre's_charge": 1.56, "centre's_neighbours": [{"atoms": "Si2–Si5", "group": "SiH₃, which leaves", "length_ang": 2.341, "bond_order": 0.9, "charge": 0.3}, {"atoms": "Si2–O1", "group": "OH", "length_ang": 1.649, "bond_order": 0.74, "charge": -0.91, "hydrogen_bonds_accepted": 0, "angle_from_the_leaving_atom": 114}, {"atoms": "Si2–O3", "group": "OH", "length_ang": 1.648, "bond_order": 0.76, "charge": -0.91, "hydrogen_bonds_accepted": 0, "angle_from_the_leaving_atom": 105}, {"atoms": "Si2–O4", "group": "OH", "length_ang": 1.649, "bond_order": 0.74, "charge": -0.91, "hydrogen_bonds_accepted": 0, "angle_from_the_leaving_atom": 114}], "highest_filled_eV": -10.131, "lowest_empty_eV": 0.69}, "etchant_with_its_waters": {"molecules": "H₂O₂ + Cl⁻ + H₃O⁺ + 2 H₂O", "highest_filled_eV": -9.955}}, "mechanism": "oxidation in several steps", "lowest_path_found": [{"point": "the reactants' complex", "molecules": "Si₂H₆O₃ + H₂O₂ + Cl⁻ + H₃O⁺ + 2 H₂O", "free_energy_at_25_C_kJ_per_mol": {"ωB97M-V": 8.3, "PBE0-D3(BJ)": 1.1, "r²SCAN-D4": 1.7, "LC-ωPBE-D3(BJ)": 7.2, "ωB97M-V in C-PCM": 4.9}, "energy_without_thermal_terms_by_ωB97M-V_kJ_per_mol": -46.6, "centre": "Si2", "centre's_charge": 1.56, "centre's_neighbours": [{"atoms": "Si2–Si5", "group": "SiH₃, which leaves", "length_ang": 2.345, "bond_order": 0.9, "charge": 0.29}, {"atoms": "Si2–O1", "group": "OH", "length_ang": 1.643, "bond_order": 0.74, "charge": -0.89, "hydrogen_bonds_accepted": 1, "angle_from_the_leaving_atom": 113}, {"atoms": "Si2–O3", "group": "OH", "length_ang": 1.644, "bond_order": 0.76, "charge": -0.91, "hydrogen_bonds_accepted": 0, "angle_from_the_leaving_atom": 113}, {"atoms": "Si2–O4", "group": "OH", "length_ang": 1.661, "bond_order": 0.7, "charge": -0.87, "hydrogen_bonds_accepted": 1, "angle_from_the_leaving_atom": 112}], "imaginary_modes_counted_as_real_per_cm": ["14i"]}, {"point": "saddle 1", "what": "Between the two ends of its descents, Si2–O6 forms.", "unstable_mode_per_cm": "70i", "that_mode_mostly_changes": ["Si2–O6"], "free_energy_at_25_C_kJ_per_mol": {"ωB97M-V": 58.1, "PBE0-D3(BJ)": 62.0, "r²SCAN-D4": 58.2, "LC-ωPBE-D3(BJ)": 59.8, "ωB97M-V in C-PCM": 53.5}, "energy_without_thermal_terms_by_ωB97M-V_kJ_per_mol": 6.3, "centre": "Si2", "centre's_charge": 1.5, "centre's_neighbours": [{"atoms": "Si2–Si5", "group": "SiH₃, which leaves", "length_ang": 2.343, "bond_order": 0.91, "charge": 0.32}, {"atoms": "Si2–O1", "group": "OH₂", "length_ang": 1.807, "bond_order": 0.47, "charge": -0.71, "hydrogen_bonds_accepted": 0, "angle_from_the_leaving_atom": 101}, {"atoms": "Si2–O3", "group": "OH", "length_ang": 1.646, "bond_order": 0.76, "charge": -0.9, "hydrogen_bonds_accepted": 0, "angle_from_the_leaving_atom": 120}, {"atoms": "Si2–O4", "group": "OH", "length_ang": 1.632, "bond_order": 0.78, "charge": -0.92, "hydrogen_bonds_accepted": 0, "angle_from_the_leaving_atom": 119}, {"atoms": "Si2–O6", "group": "OH(O)", "length_ang": 2.268, "bond_order": 0.22, "charge": -0.4, "hydrogen_bonds_accepted": 0, "angle_from_the_leaving_atom": 84}]}, {"point": "intermediate 1", "what": "an adduct", "molecules": "Si₂H₉O₅⁺ + Cl⁻ + 3 H₂O", "free_energy_at_25_C_kJ_per_mol": {"ωB97M-V": 51.0, "PBE0-D3(BJ)": 53.1, "r²SCAN-D4": 48.2, "LC-ωPBE-D3(BJ)": 51.0, "ωB97M-V in C-PCM": 47.4}, "energy_without_thermal_terms_by_ωB97M-V_kJ_per_mol": 2.4, "centre": "Si2", "centre's_charge": 1.5, "centre's_neighbours": [{"atoms": "Si2–Si5", "group": "SiH₃, which leaves", "length_ang": 2.348, "bond_order": 0.9, "charge": 0.31}, {"atoms": "Si2–O1", "group": "OH₂", "length_ang": 1.873, "bond_order": 0.41, "charge": -0.7, "hydrogen_bonds_accepted": 0, "angle_from_the_leaving_atom": 96}, {"atoms": "Si2–O3", "group": "OH", "length_ang": 1.644, "bond_order": 0.77, "charge": -0.92, "hydrogen_bonds_accepted": 0, "angle_from_the_leaving_atom": 120}, {"atoms": "Si2–O4", "group": "OH", "length_ang": 1.655, "bond_order": 0.73, "charge": -0.9, "hydrogen_bonds_accepted": 0, "angle_from_the_leaving_atom": 121}, {"atoms": "Si2–O6", "group": "OH(O)", "length_ang": 1.995, "bond_order": 0.35, "charge": -0.4, "hydrogen_bonds_accepted": 0, "angle_from_the_leaving_atom": 89}]}, {"point": "saddle 2", "what": "Between the two ends of its descents, H18 moves from O6 to O11.", "unstable_mode_per_cm": "172i", "that_mode_mostly_changes": ["O11–H18", "O6–H18"], "free_energy_at_25_C_kJ_per_mol": {"ωB97M-V": 52.6, "PBE0-D3(BJ)": 53.6, "r²SCAN-D4": 47.6, "LC-ωPBE-D3(BJ)": 51.7, "ωB97M-V in C-PCM": 49.8}, "energy_without_thermal_terms_by_ωB97M-V_kJ_per_mol": 3.2, "centre": "Si2", "centre's_charge": 1.5, "centre's_neighbours": [{"atoms": "Si2–Si5", "group": "SiH₃, which leaves", "length_ang": 2.349, "bond_order": 0.89, "charge": 0.3}, {"atoms": "Si2–O1", "group": "OH₂", "length_ang": 1.899, "bond_order": 0.39, "charge": -0.7, "hydrogen_bonds_accepted": 0, "angle_from_the_leaving_atom": 95}, {"atoms": "Si2–O3", "group": "OH", "length_ang": 1.647, "bond_order": 0.76, "charge": -0.92, "hydrogen_bonds_accepted": 0, "angle_from_the_leaving_atom": 119}, {"atoms": "Si2–O4", "group": "OH", "length_ang": 1.658, "bond_order": 0.73, "charge": -0.91, "hydrogen_bonds_accepted": 0, "angle_from_the_leaving_atom": 121}, {"atoms": "Si2–O6", "group": "OH(O)", "length_ang": 1.936, "bond_order": 0.39, "charge": -0.41, "hydrogen_bonds_accepted": 0, "angle_from_the_leaving_atom": 90}], "other_changing_bonds": [{"atoms": "O6–H18", "length_ang": 1.137, "bond_order": 0.49}, {"atoms": "O11–H18", "length_ang": 1.288, "bond_order": 0.34}], "other_imaginary_modes_counted_as_real_per_cm": ["20i"]}, {"point": "intermediate 2", "what": "an adduct", "molecules": "Si₂H₈O₅ + Cl⁻ + H₃O⁺ + 2 H₂O", "free_energy_at_25_C_kJ_per_mol": {"ωB97M-V": 52.1, "PBE0-D3(BJ)": 53.1, "r²SCAN-D4": 44.7, "LC-ωPBE-D3(BJ)": 55.1, "ωB97M-V in C-PCM": 47.5}, "energy_without_thermal_terms_by_ωB97M-V_kJ_per_mol": -5.6, "centre": "Si2", "centre's_charge": 1.49, "centre's_neighbours": [{"atoms": "Si2–Si5", "group": "SiH₃, which leaves", "length_ang": 2.35, "bond_order": 0.88, "charge": 0.32}, {"atoms": "Si2–O1", "group": "OH", "length_ang": 1.689, "bond_order": 0.67, "charge": -0.85, "hydrogen_bonds_accepted": 1, "angle_from_the_leaving_atom": 121}, {"atoms": "Si2–O3", "group": "OH₂", "length_ang": 1.972, "bond_order": 0.33, "charge": -0.71, "hydrogen_bonds_accepted": 0, "angle_from_the_leaving_atom": 88}, {"atoms": "Si2–O4", "group": "OH", "length_ang": 1.677, "bond_order": 0.7, "charge": -0.87, "hydrogen_bonds_accepted": 1, "angle_from_the_leaving_atom": 123}, {"atoms": "Si2–O6", "group": "O(O)", "length_ang": 1.749, "bond_order": 0.6, "charge": -0.57, "hydrogen_bonds_accepted": 0, "angle_from_the_leaving_atom": 90}]}, {"point": "saddle 3", "what": "Between the two ends of its descents, Si5–O6 forms, Si2–Si5 breaks, O6–O7 breaks and H12 moves from O1 to O7.", "unstable_mode_per_cm": "426i", "that_mode_mostly_changes": ["O6–O7", "Si5–O6"], "free_energy_at_25_C_kJ_per_mol": {"ωB97M-V": 90.4, "PBE0-D3(BJ)": 74.7, "r²SCAN-D4": 45.1, "LC-ωPBE-D3(BJ)": 107.0, "ωB97M-V in C-PCM": 82.8}, "energy_without_thermal_terms_by_ωB97M-V_kJ_per_mol": 34.5, "centre": "Si2", "centre's_charge": 1.61, "centre's_neighbours": [{"atoms": "Si2–Si5", "group": "SiH₃, which leaves", "length_ang": 2.449, "bond_order": 0.66, "charge": 0.3}, {"atoms": "Si2–O1", "group": "OH₂", "length_ang": 1.816, "bond_order": 0.46, "charge": -0.72, "hydrogen_bonds_accepted": 0, "angle_from_the_leaving_atom": 163}, {"atoms": "Si2–O3", "group": "OH", "length_ang": 1.689, "bond_order": 0.65, "charge": -0.86, "hydrogen_bonds_accepted": 1, "angle_from_the_leaving_atom": 101}, {"atoms": "Si2–O4", "group": "OH", "length_ang": 1.66, "bond_order": 0.73, "charge": -0.91, "hydrogen_bonds_accepted": 0, "angle_from_the_leaving_atom": 93}, {"atoms": "Si2–O6", "group": "O(O)", "length_ang": 1.692, "bond_order": 0.7, "charge": -0.57, "hydrogen_bonds_accepted": 0, "angle_from_the_leaving_atom": 73}], "other_changing_bonds": [{"atoms": "Si5–O6", "length_ang": 2.54, "bond_order": 0.16}, {"atoms": "O6–O7", "length_ang": 1.628, "bond_order": 0.78}]}, {"point": "the products' complex", "molecules": "Si₂H₆O₄ + Cl⁻ + H₃O⁺ + 3 H₂O", "free_energy_at_25_C_kJ_per_mol": {"ωB97M-V": -542.1, "PBE0-D3(BJ)": -522.2, "r²SCAN-D4": -536.8, "LC-ωPBE-D3(BJ)": -530.6, "ωB97M-V in C-PCM": -544.7}, "energy_without_thermal_terms_by_ωB97M-V_kJ_per_mol": -608.4, "centre": "Si2", "centre's_charge": 1.94, "centre's_neighbours": [{"atoms": "Si2–Si5", "group": "SiH₃(O), which leaves", "length_ang": 3.097, "bond_order": 0, "charge": 1.03}, {"atoms": "Si2–O1", "group": "OH", "length_ang": 1.637, "bond_order": 0.74, "charge": -0.9, "hydrogen_bonds_accepted": 1}, {"atoms": "Si2–O3", "group": "OH", "length_ang": 1.623, "bond_order": 0.79, "charge": -0.92, "hydrogen_bonds_accepted": 0}, {"atoms": "Si2–O4", "group": "OH", "length_ang": 1.631, "bond_order": 0.76, "charge": -0.91, "hydrogen_bonds_accepted": 0}, {"atoms": "Si2–O6", "group": "O(Si)", "length_ang": 1.64, "bond_order": 0.68, "charge": -1.02, "hydrogen_bonds_accepted": 1}]}], "barrier": {"at_25_C_kJ_per_mol": {"ωB97M-V": 90.4, "PBE0-D3(BJ)": 74.7, "r²SCAN-D4": 58.2, "LC-ωPBE-D3(BJ)": 107.0, "ωB97M-V in C-PCM": 82.8}, "range_over_the_methods_kJ_per_mol": 48.8, "that_range_as_percent_of_ωB97M-V's_barrier": 54, "by_ωB97M-V_it_runs": "from the separate reactants to saddle 3", "its_parts_by_ωB97M-V_kJ_per_mol": {"energy_in_a_vacuum": 9.5, "the_continuum": 25.0, "zero_point_energy": 1.0, "thermal_enthalpy": -2.1, "minus_T_times_entropy": 57.0}, "the_same_rise_by_the_structures'_B3LYP-D4_kJ_per_mol": 71.2}, "rates": [{"celsius": 25, "barrier_by_ωB97M-V_kJ_per_mol": 90.4, "log10_of_the_rate_per_second_with_1_mol_per_L_of_etchant_with_its_parts_together": {"ωB97M-V": -3.0, "PBE0-D3(BJ)": -0.3, "r²SCAN-D4": 2.6, "LC-ωPBE-D3(BJ)": -6.0, "ωB97M-V in C-PCM": -1.7}}, {"celsius": 80, "barrier_by_ωB97M-V_kJ_per_mol": 101.3, "log10_of_the_rate_per_second_with_1_mol_per_L_of_etchant_with_its_parts_together": {"ωB97M-V": -2.1, "PBE0-D3(BJ)": 0.2, "r²SCAN-D4": 2.9, "LC-ωPBE-D3(BJ)": -4.6, "ωB97M-V in C-PCM": -1.0}}], "net_reaction": {"about": "That bond's reaction with the neutral reagent, between separate molecules in the continuum with no explicit water, each at 1 mol/L but for water, which is pure. The path's own products may differ from these, as by taking up water. Against eight measured equilibria, ωB97M-V's net reactions are 28 kJ/mol (109%) too favourable for the four in which HF replaces a borate's OH, and 6 (47%) off on average for the rest.", "smiles": "OO + O[Si](O)(O)[SiH3] >> O + O[Si](O)(O)O[SiH3]", "free_energy_at_25_C_kJ_per_mol": {"ωB97M-V": -546.9, "PBE0-D3(BJ)": -521.1, "r²SCAN-D4": -536.5, "LC-ωPBE-D3(BJ)": -535.5, "CCSD(T)": -557.8, "ωB97M-V in C-PCM": -549.1}, "energy_without_thermal_terms_by_ωB97M-V_kJ_per_mol": -563.2}, "other_saddles_or_held_points": {"about": "These are the structures' own B3LYP-D4 energies, with no thermal terms, above the reactants' complex. None is on the paths above.", "list": [{"between": ["intermediate 2", "an adduct"], "is_a_saddle": true, "energy_kJ_per_mol": 67.3, "changing_bonds_ang": ["O–H 1.26", "O–H 1.16"]}, {"between": ["the reactants' complex", "intermediate 2"], "is_a_saddle": true, "energy_kJ_per_mol": 68.9, "changing_bonds_ang": ["O–H 1.04", "Si–O 1.90", "O–H 1.26", "O–H 1.50", "O–H 1.17"]}, {"between": ["the products' complex", "an adduct"], "is_a_saddle": true, "energy_kJ_per_mol": 84.9, "changing_bonds_ang": ["O–H 1.51", "Si–Si 2.44", "O–H 1.03", "Si–O 2.42", "O–O 1.67", "O–H 1.41", "O–H 1.03", "O–H 1.08", "O–H 1.56"]}]}, "starts_in_the_search": 8276, "series": ["Si–SiH₃, with OH or SiH₃ on the centre, in which what changes is the number of SiH₃ groups on the centre", "Si–SiH₃, with H or OH on the centre, in which what changes is the number of OH groups on the centre", "Si–SiH₃, with OH or F on the centre, in which what changes is the number of F groups on the centre", "M(OH)₃–M′H₃, in which what changes is the elements M and M′", "Si(OH)₃ bound to a larger piece of Si or SiGe, in which what changes is the group that leaves", "Si(OH)₃ bound to a substituted Si, in which what changes is the group that leaves", "Si(OH)₃ bound to a dopant, in which what changes is the group that leaves", "Si(OH)₃–SiH₃ with each etchant"], "structures_ang": {"the separate cluster": ["O -1.732 -1.015 0.006", "Si -0.203 -0.495 -0.323", "O 0.936 -1.598 0.124", "O -0.298 -0.325 -1.960", "Si 0.374 1.481 0.791", "H -1.951 -1.254 0.920", "H 0.886 -2.505 -0.220", "H 0.492 -0.037 -2.441", "H 0.319 1.281 2.263", "H -0.574 2.564 0.421", "H 1.750 1.904 0.418"], "the reactants' complex": ["O 1.144 -0.811 0.069", "Si 2.035 0.568 0.006", "O 3.302 0.309 -1.009", "O 1.079 1.681 -0.771", "Si 2.692 1.313 2.130", "O -1.871 1.722 0.716", "O -1.599 1.557 -0.685", "Cl -1.025 -0.857 2.209", "O -0.122 -1.895 -2.110", "O -3.215 -2.088 0.375", "O -2.351 -0.762 -1.631", "H 0.438 -0.885 0.768", "H 4.034 -0.261 -0.723", "H 1.421 2.574 -0.938", "H 1.502 1.667 2.943", "H 3.558 2.514 1.991", "H 3.459 0.248 2.828", "H -2.759 -1.301 -0.851", "H -1.611 0.851 1.123", "H -0.607 1.645 -0.748", "H 0.432 -1.541 -1.373", "H 0.299 -1.583 -2.927", "H -2.588 -1.760 1.066", "H -4.096 -1.816 0.676", "H -1.460 -1.230 -1.881", "H -2.092 0.143 -1.256"], "saddle 1": ["O -0.961 2.494 0.653", "Si 0.092 1.173 0.014", "O 0.113 1.858 -1.482", "O -1.037 0.042 0.347", "Si 1.959 1.381 1.414", "O 1.336 -0.402 -1.043", "O 2.082 -1.359 -0.281", "Cl -0.227 -2.852 1.041", "O -1.328 -3.478 -1.826", "O -2.130 2.301 2.863", "O 0.296 -1.673 -3.013", "H -0.715 3.423 0.500", "H 0.766 1.542 -2.123", "H -0.777 -0.896 0.521", "H 3.223 1.358 0.640", "H 1.865 2.679 2.132", "H 1.971 0.294 2.425", "H 0.936 -0.929 -1.831", "H 1.374 -1.896 0.175", "H -1.446 2.403 1.579", "H -2.261 -3.216 -1.856", "H -1.056 -3.338 -0.888", "H -1.682 1.669 3.450", "H -3.029 1.950 2.753", "H -0.321 -2.359 -2.640", "H 0.955 -2.167 -3.525"], "intermediate 1": ["O -0.695 2.395 0.826", "Si 0.008 0.745 0.287", "O -1.333 0.033 0.917", "O -0.030 1.325 -1.262", "Si 1.967 0.889 1.572", "O 0.694 -0.955 -0.499", "O 1.224 -1.922 0.413", "Cl -1.360 -2.998 1.581", "O -2.291 -3.608 -1.336", "O 0.574 4.554 0.302", "O -0.340 -2.144 -2.399", "H -0.186 3.262 0.618", "H -1.364 -0.940 1.070", "H 0.449 0.836 -1.947", "H 3.146 0.337 0.857", "H 2.247 2.316 1.888", "H 1.803 0.167 2.861", "H 0.242 -1.494 -1.320", "H 0.407 -2.343 0.813", "H -1.075 2.456 1.718", "H -2.100 -3.452 -0.380", "H -3.172 -3.230 -1.483", "H 0.452 4.824 -0.623", "H 1.531 4.414 0.399", "H 0.294 -2.750 -2.815", "H -1.090 -2.715 -2.059"], "saddle 2": ["O 0.346 2.681 0.389", "Si 0.535 0.869 -0.146", "O -0.974 0.633 0.470", "O 0.702 1.450 -1.691", "Si 2.407 0.462 1.212", "O 0.678 -0.910 -0.897", "O 0.896 -1.972 0.038", "Cl -1.903 -2.250 1.189", "O -2.811 -2.735 -1.754", "O -0.196 3.116 2.870", "O -0.596 -1.760 -2.778", "H 1.023 3.313 0.094", "H -1.299 -0.283 0.635", "H 1.008 0.836 -2.374", "H 3.404 -0.413 0.545", "H 3.077 1.750 1.543", "H 2.001 -0.167 2.497", "H 0.080 -1.324 -1.771", "H -0.015 -2.140 0.421", "H 0.133 2.868 1.370", "H -2.629 -2.601 -0.792", "H -3.589 -2.187 -1.943", "H 0.393 2.597 3.443", "H -1.090 2.801 3.083", "H -0.116 -2.484 -3.213", "H -1.463 -2.150 -2.441"], "intermediate 2": ["O 1.107 0.662 0.111", "Si -0.442 1.157 -0.344", "O -0.723 -0.781 -0.575", "O -1.595 0.988 0.862", "Si -1.003 1.430 -2.610", "O -0.186 2.882 -0.206", "O 0.214 3.300 1.142", "Cl 1.992 -3.784 0.760", "O -1.025 -0.921 2.769", "O 1.371 -1.144 1.948", "O 0.963 -2.313 -1.766", "H 1.738 1.384 0.257", "H -1.623 -1.109 -0.734", "H -1.894 1.820 1.261", "H -1.027 2.840 -3.077", "H -2.343 0.832 -2.864", "H -0.016 0.683 -3.437", "H 1.368 -2.821 -1.017", "H 1.080 3.711 0.970", "H 1.341 -0.463 1.192", "H -1.343 -0.256 2.108", "H -1.565 -1.713 2.620", "H 0.407 -1.147 2.333", "H 1.570 -2.060 1.544", "H 1.695 -1.813 -2.161", "H -0.060 -1.364 -1.088"], "saddle 3": ["O 0.108 0.606 1.475", "Si -1.087 0.930 0.147", "O -1.293 -0.728 -0.100", "O -2.205 1.605 1.172", "Si -2.177 1.837 -1.850", "O 0.109 1.722 -0.750", "O 1.649 1.668 -0.226", "Cl 1.905 -3.544 1.473", "O 2.388 -0.423 -1.774", "O 0.176 -1.447 2.926", "O 0.773 -2.142 -0.875", "H 1.015 0.899 1.214", "H -2.049 -1.000 -0.644", "H -2.049 1.526 2.127", "H -2.211 3.325 -1.874", "H -3.603 1.382 -1.830", "H -1.612 1.372 -3.146", "H 1.175 -2.619 -0.068", "H 1.872 2.613 -0.304", "H 0.127 -0.262 2.055", "H 2.243 0.406 -1.250", "H 3.316 -0.668 -1.633", "H -0.712 -1.823 3.037", "H 0.712 -2.161 2.490", "H 1.469 -1.447 -1.234", "H -0.038 -1.625 -0.558"], "the products' complex": ["O -1.589 -0.127 -0.528", "Si -1.323 0.889 0.728", "O -1.001 2.400 0.230", "O -2.619 0.885 1.719", "Si 0.142 -0.509 3.072", "O -0.091 0.309 1.644", "O 2.318 0.414 -0.006", "Cl 1.335 2.869 -1.736", "O -0.118 0.348 -2.783", "O 1.479 -1.361 -1.628", "O -0.388 -2.643 -0.423", "H -1.162 0.067 -1.400", "H -0.257 2.580 -0.401", "H -3.496 1.097 1.368", "H -0.304 0.328 4.209", "H -0.622 -1.779 3.049", "H 1.591 -0.785 3.172", "H 1.624 0.419 0.683", "H 2.147 1.238 -0.523", "H 0.326 1.221 -2.625", "H 0.899 -0.778 -2.218", "H -0.421 0.347 -3.704", "H 1.879 -0.689 -0.944", "H 0.811 -1.949 -1.111", "H -0.967 -1.852 -0.326", "H -0.195 -2.939 0.481"]}, "run_times": ["search by a learned potential (OrbMol-v2) plus a model of solvation (26 atoms): 830 s on 32 vCPUs (AMD EPYC).", "convergence of saddles, with the descents to their ends, by B3LYP-D4 in C-PCM water, in PySCF, 6 runs (26 atoms): 397 to 882 s each on 8 vCPUs (AMD EPYC, Intel Xeon).", "relaxation of the lowest candidates by B3LYP-D4 in C-PCM water, in PySCF, 4 runs (26 atoms): 358 to 567 s each on 8 vCPUs (AMD EPYC).", "vibrations by B3LYP-D4 in C-PCM water, in PySCF, 7 runs (26 atoms): 630 to 1,097 s each on 16 vCPUs (AMD EPYC, Intel Xeon).", "def2-TZVPD single points in PySCF, in four functionals in SMD water, and in ωB97M-V also in C-PCM and a vacuum, 15 runs (3 to 26 atoms): 18 to 1,304 s each on 4 vCPUs (AMD EPYC, Intel Xeon).", "search by a learned potential (OrbMol-v2) plus a model of solvation, 3 runs (11 to 15 atoms): 36 to 351 s each on 16 vCPUs (AMD EPYC).", "relaxation of the lowest candidates by B3LYP-D4 in C-PCM water, in PySCF, 5 runs (3 to 15 atoms): 17 to 195 s each on 4 vCPUs (AMD EPYC).", "vibrations by B3LYP-D4 in C-PCM water, in PySCF, 5 runs (3 to 15 atoms): 7 to 344 s each on 4 vCPUs (AMD EPYC).", "search by a learned potential (OrbMol-v2) plus a model of solvation, 2 runs (3 to 4 atoms): 10 to 60 s each on 4 vCPUs (AMD EPYC)."]}